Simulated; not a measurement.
{"formula": "Sc3Hf3FeAs2", "space_group": "P-62m", "property": "plasma frequency and Fermi velocity", "method": {"name": "r²SCAN", "program": "The DFT code and BoltzTraP2 26.3.1", "known_error": "In our tests on 28 metals, its plasma frequencies missed the measured ones by 13% in the median and were mostly too high, most of all in the magnets Fe and FeSn, at 1.7 and 2.6 times the measured."}, "notes": ["BoltzTraP2 interpolated the bands from 108 irreducible k-points. The sums over the Fermi surface are at 300 K, without spin–orbit coupling. The plasma frequency is Drude's, unscreened. All electrons are taken to have one mean free path λ, which isn't calculated. Correlations that make electrons heavier are left out.", "These are the figures of the magnetic order that is given, and can change much with that order.", "The remaining notes are on the crystal's structure and ground state.", "r²SCAN puts the magnetic metals Cr, Fe and Co too low in energy beside many of their compounds, so one that has been made can seem unstable, most of all where that element is among its competing phases.", "r²SCAN can give a metal moments that are too large, or that the real one lacks, and can choose the wrong order."], "structure": {"cell": {"a": 7.332, "c": 3.805}, "sites": [["Sc", "3f", 0.4078, 0, 0], ["Hf", "3g", 0.7607, 0, 0.5], ["Fe", "1a", 0, 0, 0], ["As", "2d", "1/3", "2/3", 0.5]], "relaxed_in": "r²SCAN", "starting_structure": "a calculated one from the Open Quantum Materials Database"}, "values": {"plasma_frequency_eV": 2.32, "rms_fermi_velocity_1e5_m_per_s": 2.64, "resistivity_times_mean_free_path_1e-16_ohm_m2": 25.4, "lowest_plasma_frequency_eV": 1.7, "highest_plasma_frequency_eV": 3.22, "resistivity_times_mean_free_path_along_best_axis_1e-16_ohm_m2": 13.9, "resistivity_times_mean_free_path_along_worst_axis_1e-16_ohm_m2": 43.3, "spin_polarisation_of_current_percent": 44}, "ground_state": {"method": "r²SCAN", "program": "dft", "energy_above_hull_meV_per_atom": 79, "magnetic_order": "ferromagnetic"}, "notes_on_the_results": {"notes": ["The plasma frequency is 1.70 eV in the ab plane and 3.22 along c, with a root mean square of 2.32.", "The resistivity times λ is 43.3 × 10⁻¹⁶ Ω m² in the ab plane and 13.9 along c, with a harmonic mean of 25.4.", "The mean plasma frequency is 1.96 eV for the majority spin and 1.23 eV for the minority spin, which add in squares. In these sums the two spins have 0.35 and 0.24 states per eV and atom, with root-mean-square velocities of 2.90 and 2.20 × 10⁵ m/s. With one relaxation time, the current's spin polarisation is 44%, in favour of the majority spin."]}, "run_times": {"this_property": ["r²SCAN single point with band energies, 3 runs (9 atoms, 624 k-points, spin-polarised): from 33 s (bands at 56 k-points) to 51 s (bands at 320 k-points) on 16 vCPUs, summing to 2.0 min.", "BoltzTraP2, band interpolation and Boltzmann transport, 2 runs (9 atoms, 14 bands): 6 s (56 irreducible k-points) and 7 s (108 irreducible k-points) on 4 vCPUs (AMD EPYC).", "Together these used 33 vCPU-minutes."]}}